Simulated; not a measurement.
{"formula": "Y4PdS3", "space_group": "Cmmm", "property": "plasma frequency and Fermi velocity", "method": {"name": "r²SCAN", "program": "The DFT code and BoltzTraP2 26.3.1", "known_error": "In our tests on 28 metals, its plasma frequencies missed the measured ones by 13% in the median and were mostly too high, most of all in the magnets Fe and FeSn, at 1.7 and 2.6 times the measured."}, "notes": ["BoltzTraP2 interpolated the bands from 3600 irreducible k-points. The sums over the Fermi surface are at 300 K, without spin–orbit coupling. The plasma frequency is Drude's, unscreened. All electrons are taken to have one mean free path λ, which isn't calculated. Correlations that make electrons heavier are left out."], "structure": {"cell": {"a": 8.008, "b": 11.254, "c": 3.901}, "sites": [["Y", "4g", 0.2504, 0, 0], ["Y", "4j", 0, 0.2476, 0.5], ["Pd", "2c", 0.5, 0, 0.5], ["S", "2d", 0, 0, 0.5], ["S", "4e", 0.25, 0.25, 0]], "relaxed_in": "r²SCAN", "starting_structure": "a calculated one from the Alexandria database"}, "values": {"plasma_frequency_eV": 3.07, "rms_fermi_velocity_1e5_m_per_s": 4.35, "resistivity_times_mean_free_path_1e-16_ohm_m2": 23.9, "lowest_plasma_frequency_eV": 2.83, "highest_plasma_frequency_eV": 3.48, "resistivity_times_mean_free_path_along_best_axis_1e-16_ohm_m2": 19.6, "resistivity_times_mean_free_path_along_worst_axis_1e-16_ohm_m2": 27.4}, "ground_state": {"method": "r²SCAN", "program": "dft", "energy_above_hull_meV_per_atom": 42, "magnetic_order": "none"}, "notes_on_the_results": {"notes": ["The plasma frequency is 3.48 eV along a, 2.86 along c and 2.83 along b, with a root mean square of 3.07. On their own k-mesh, these sums have 0.42 states per eV and atom at the Fermi level.", "The resistivity times λ is 19.6 × 10⁻¹⁶ Ω m² along a, 26.3 along b and 27.4 along c, with a harmonic mean of 23.9."]}, "run_times": {"this_property": ["r²SCAN single point with band energies (8 atoms, 250 k-points, bands at 81 k-points): 16 s on 4 vCPUs (AMD EPYC).", "r²SCAN single point with band energies, 9 runs (8 atoms, 250 k-points): from 8 s (bands at 205 k-points) to 25 s (bands at 1,800 k-points) on 16 vCPUs (AMD EPYC), summing to 2.2 min.", "BoltzTraP2, band interpolation and Boltzmann transport, 4 runs (8 atoms, 4 bands): from 3 s (81 irreducible k-points) to 7 s (1,305 irreducible k-points) on 4 vCPUs (AMD EPYC), summing to 17 s.", "BoltzTraP2, band interpolation and Boltzmann transport (8 atoms, 4 bands, 3,600 irreducible k-points): 45 s on 32 vCPUs (AMD EPYC).", "Together these used 61 vCPU-minutes."]}}